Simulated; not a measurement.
{"formula": "AgCo(SO4)2", "space_group": "C2/m", "property": "relaxed structure and formation energy", "method": {"name": "r²SCAN+U (U = 2.3 eV on Co)", "program": "dft", "known_error": "On oxides and halides with a U in our tests, it missed measured formation enthalpies by 0.03 eV per atom and volumes by 1% on average. Its competing phases and elements may have used any of our builds. Put on one zero, their energies agreed within 0.13 meV per atom in nine of ten, but about one magnetic run in fifty ended in another state."}, "notes": ["The hull is built from a list of measured and predicted phases of these elements, in the same method. Most of those were relaxed by a learned potential and then loosely by DFT, which in a few left the potential's cell as it was.", "The energies of the metals with a U, and of O₂, F₂ and Cl₂, each have a shift that is fitted to measured formation enthalpies.", "A label such as O1 counts that element's sites, in the structure's order.", "Through its 6 O, Ag shares edges with 2 Co, and corners with 6 S. Through its 6 O, Co shares edges with 2 Ag, and corners with 6 S. Through its 4 O, S shares corners with 3 Ag and 3 Co.", "The formation energy is relative to fcc Ag, Co's fitted energy, orthorhombic S₈ and O₂'s fitted energy.", "Our list of phases has no other structure of this formula, so none was compared.", "r²SCAN+U can choose the wrong magnetic order, or give one to a crystal that really has none."], "caution": "Some of these results are doubtful; see the notes after them.", "structure": {"cell": {"a": 8.078, "b": 5.28, "c": 6.908, "beta": 93.73}, "sites": [["Ag", "2a", 0, 0, 0], ["Co", "2c", 0, 0, 0.5], ["S", "4i", 0.3493, 0, 0.2681], ["O", "4i", 0.2409, 0, 0.428], ["O", "4i", 0.2592, 0, 0.0747], ["O", "8j", 0.0423, 0.2704, 0.7205]], "relaxed_in": "r²SCAN+U (U = 2.3 eV on Co)", "before_relaxation": {"source": "a calculated one, made by putting other elements into a structure from the Materials Project or the Crystallography Open Database and relaxing it with the learned potential PET-OMat", "space_group": "C2/m", "cell": {"a": 8.229, "b": 5.348, "c": 7.055, "beta": 93.74}, "sites": [["Ag", "2a", 0, 0, 0], ["Co", "2c", 0, 0, 0.5], ["S", "4i", 0.3437, 0, 0.2727], ["O", "4i", 0.2364, 0, 0.4309], ["O", "4i", 0.2547, 0, 0.0818], ["O", "8j", 0.0498, 0.2711, 0.7163]]}}, "values": {"formation_energy_eV_per_atom": -1.328, "energy_above_hull_meV_per_atom": 5, "band_gap_eV": 0.0, "states_at_fermi_level_per_eV_per_atom": 0.09, "unenhanced_sommerfeld_coefficient_mJ_per_K2_per_mol_of_atoms": 0.21, "density_g_per_cm3": 4.05, "volume_Å3_per_atom": 12.25, "magnetic_order": "antiferromagnetic", "kind_of_order_is_decided_in_this_method": false, "net_moment_μB_per_formula_unit": 0.0, "dimensions_of_bonding": 3, "is_polar": false, "nearest_neighbours_Å": {"S–O": 1.45, "Co–O": 2.04, "Ag–O": 2.12}, "neighbours": {"Ag": "6 O (2 at 2.12 and 4 at 2.44 Å, the nearest two 180° apart) [AgO₆ octahedron, uneven bonds, angles 72 to 108°]", "Co": "6 O (2 at 2.04 and 4 at 2.10 Å) [CoO₆ octahedron, angles 86 to 94°]", "S": "4 O (1 at 1.45, 1 at 1.48 and 2 at 1.49 Å)", "O1": "1 S at 1.45 Å and 1 Co at 2.04 Å (S–O–Co 145°)", "O2": "1 S at 1.48 Å and 1 Ag at 2.12 Å (S–O–Ag 130°)", "O3": "1 S at 1.49 Å, 1 Co at 2.10 Å (S–O–Co 131°) and 1 Ag at 2.44 Å"}, "shortest_distances_of_other_pairs_Å": {"Ag–Co": 3.45}, "lowest_mixture_of_other_formulas": [{"formula": "CoSO4", "space_group": "Cmcm", "share_of_atoms": 0.5, "formation_energy_eV_per_atom": -1.553, "structure_is_from": "the Materials Project"}, {"formula": "AgSO4", "space_group": "C2/c", "share_of_atoms": 0.5, "formation_energy_eV_per_atom": -1.112, "structure_is_from": "the Materials Project"}], "energy_above_that_mixture_meV_per_atom": 5}, "notes_on_the_results": {"notes": ["A learned potential took the relaxation's first steps, and DFT finished it. Its relaxation looked for no distortion of lower symmetry, except any that an order of spins or orbitals brings. A separate calculation of its harmonic phonons, in the same method, gave an imaginary mode. That may mean that the crystal would distort at 0 K, but in a metal or a magnet it can also be only an error of that calculation. These values are for the structure as given.", "The states at the Fermi level are averaged over about 0.1 eV. Its bands overlap so little that this average may be what gives it most of them, so they and the Sommerfeld coefficient are only rough.", "The magnetic order is undecided, since the lowest states are too close to rank with confidence.", "Occupations of the d shells' natural orbitals, out of 1 for each spin, with U = 2.3 eV on Co: Co, majority 1.00 × 3, 0.99 × 2 and minority 0.99, 0.97, 0.10 × 2, 0.04.", "The electrons with a U may settle in several states, and this is the lowest that a search found in this cell.", "It has no gap, as the valence and conduction bands overlap, by at least 0.03 eV.", "The crystal comes out as a metal with its U, which suits insulators: a U favours moments, and an order of charges or orbitals that would open a gap can be missed."]}, "run_times": {"relaxation_and_ground_state": ["The learned potential PET-OMat, first guess at the structure, which DFT may not use (12 atoms): 8 s on 4 vCPUs (AMD EPYC).", "r²SCAN+U single point, 6 runs: from 10 s (12 atoms, 60 k-points, spin-polarised) to 27 s (24 atoms, 24 k-points, spin-polarised, light settings) on 4 vCPUs (AMD EPYC), summing to 1.7 min.", "r²SCAN+U single point, 15 runs (spin-polarised): from 8 s (12 atoms, 192 k-points, light settings) to 31 s (24 atoms, 294 k-points) on 16 vCPUs (AMD EPYC), summing to 4.4 min.", "r²SCAN+U search for the lowest filling of the orbitals, 2 runs (spin-polarised, light settings): 36 s (24 atoms, 12 k-points) and 55 s (12 atoms, 18 k-points) on 4 vCPUs (AMD EPYC).", "r²SCAN+U relaxation, 4 runs: from 21 s (12 atoms, 288 k-points, 10 steps) to 47 s (24 atoms, 144 k-points, spin-polarised, 7 steps) on 16 vCPUs (AMD EPYC), summing to 2.0 min.", "r²SCAN+U relaxation (12 atoms, 60 k-points, 2 steps): 15 s on 4 vCPUs (AMD EPYC).", "r²SCAN+U single point with band energies, 2 runs (24 atoms, 294 k-points, spin-polarised): 39 s (bands at 20 k-points) and 74 s (bands at 218 k-points) on 16 vCPUs (AMD EPYC).", "Together these used 2.4 vCPU-hours."]}}